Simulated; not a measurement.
{"formula": "Be2C", "space_group": "Fm-3m", "property": "the elastic constants, and the bulk, shear and Young's moduli", "method": {"name": "small strains, starting from the crystal as relaxed in vdW-DF2", "program": "VASP 6.6.1", "run_in": "vdW-DF2", "as_run": ["VASP strained the relaxed crystal, in vdW-DF2."], "in_general": "The cell is strained slightly along each independent direction, its atoms are relaxed, and the elastic constants are read from the stresses, in the ground state's own method and magnetic order. The moduli are Hill's means for a dense polycrystal at 0 K. They say how a perfect crystal gives at first, and nothing of when it yields or breaks. Our DFT code, VASP or ABINIT gives the forces and stresses, and our own scripts fit the constants to them. Outside our DFT code they also relax the atoms, and they correct VASP's stress for its cutoff."}, "notes": ["VASP strained the relaxed crystal, in vdW-DF2."], "structure": {"cell": {"a": 4.346}, "sites": [["Be", "8c", 0.25, 0.25, 0.25], ["C", "4a", 0, 0, 0]], "relaxed_in": "vdW-DF2", "starting_structure": "a measured one from the Crystallography Open Database"}, "values": {"bulk_modulus_in_GPa": 194, "shear_modulus_in_GPa": 216, "Young's_modulus_in_GPa": 473}, "notes_on_the_results": {"notes": ["Elastic constants in GPa (atoms relaxed under strains of about 1%): C₁₁ = 561, C₁₂ = 10.5, C₄₄ = 184.", "A polycrystal, by Hill's mean: bulk modulus 194 GPa, shear modulus 216 GPa, Young's modulus 473 GPa, Poisson's ratio 0.09."]}, "run_times": {"this_calculation": ["The learned potential PET-OMat, finite-difference Hessian to precondition DFT's relaxation, 2 runs (3 atoms): 12 s each on 4 vCPUs (AMD EPYC).", "VASP, vdW-DF2 relaxation in a fixed cell for the elastic constants, 2 runs (3 atoms, 10×10×10 k-mesh): 23 s (2 steps) and 39 s (3 steps) on 16 vCPUs.", "Together these used 18 vCPU-minutes."]}}